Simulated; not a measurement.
{"formula": "Ba2Cu4GaGe3", "space_group": "P-4m2", "property": "orbital make-up of the electronic states", "method": {"name": "r²SCAN, with Löwdin's projections of the states", "program": "our DFT code", "known_error": "In our tests on 61 crystals, our DFT code and VASP agreed within 0.05 eV on a centre and 1 point on a share nine times in ten, but another choice of orbitals often changes a share by 10 to 60% of itself, and typically moves a centre by 0.1 eV, or by 0.3 for an early metal's d and 0.7 for a metal's p."}, "notes": ["Our DFT code projects the states on free atoms' orbitals, made orthogonal by Löwdin's method, and our own script averages over energy, so counts and shares are approximate.", "A shell's centre is the mean energy of the middle 80% of its filled states, over all its element's atoms, and its marks are the means around their 10% and 90% points. Its count includes its share of the bonds, so a formally empty shell has one too.", "Energies are from the Fermi level, and states are counted down to −12 eV, or −17 for Ba 5p, Ga 4s, Ga 4p, Ge 4s and Ge 4p. A shell may have gaps between its marks, so its centre is a mean and needn't be a level. Weight in a distant band can pull a mark far out, and the centre too.", "Densities of states are of both spins, and are converged to about 5%, except beside narrow peaks and in dips. Those at the Fermi level are averaged over about 0.1 eV, so beside a steep edge they take in its tail.", "The rest of the states lies in shells that aren't named, such as most elements' outer s, or in no orbital, as between the atoms. Most metals' empty p shells aren't projected on, so their neighbours' counts and shares take in part of that weight.", "The empty d shell of Ba is projected on for the shares, and not for the counts.", "The d shell of Ba is wide enough to take in part of the neighbours' states, so its weight at the Fermi level can be too high.", "These states are calculated without spin–orbit coupling, which would split Ba 5p."], "values": {"filled_shells": {"Ba 5p": {"electrons_per_atom": 6.0, "centre_eV": -13.06, "lower_mark_eV": -13.3, "upper_mark_eV": -11.4}, "Cu 3d": {"electrons_per_atom": 9.7, "centre_eV": -3.11, "lower_mark_eV": -3.8, "upper_mark_eV": -2.3}, "Ga 4s": {"electrons_per_atom": 1.5, "centre_eV": -5.9, "lower_mark_eV": -8.7, "upper_mark_eV": -1.6}, "Ga 4p": {"electrons_per_atom": 2.4, "centre_eV": -2.77, "lower_mark_eV": -8.9, "upper_mark_eV": -0.3}, "Ge 4s": {"electrons_per_atom": 1.6, "centre_eV": -8.24, "lower_mark_eV": -9.8, "upper_mark_eV": -3.1}, "Ge 4p": {"electrons_per_atom": 3.4, "centre_eV": -2.42, "lower_mark_eV": -5.5, "upper_mark_eV": -0.4}}, "states_at_the_fermi_level_per_eV_per_atom": 0.48, "mean_states_per_eV_per_atom_in_ranges_from_the_fermi_level": {"−1.5 to 0 eV": 0.53, "−0.3 to 0 eV": 0.57, "0 to 0.3 eV": 0.44, "0 to 1.5 eV": 0.33}, "shares_at_the_fermi_level_percent": {"Ge 4p": 39, "Ba 5d": 22, "Cu 3d": 13, "Ga 4p": 12, "Ge 4s": 3, "Ga 4s": 2, "the rest": 9}, "states_at_the_fermi_level_per_eV_per_atom_of_its_element": {"Ba 5d": 0.54, "Cu 3d": 0.16, "Ga 4s": 0.084, "Ga 4p": 0.59, "Ge 4s": 0.041, "Ge 4p": 0.63}}, "structure": {"cell": {"a": 4.362, "c": 10.528}, "sites": [["Ba", "2g", 0, 0.5, 0.2461], ["Cu", "1a", 0, 0, 0], ["Cu", "1b", 0.5, 0.5, 0], ["Cu", "2g", 0, 0.5, 0.6232], ["Ga", "1c", 0.5, 0.5, 0.5], ["Ge", "1d", 0, 0, 0.5], ["Ge", "2g", 0, 0.5, 0.8828]], "relaxed_in": "r²SCAN", "starting_structure": "a calculated one from the Alexandria database"}, "ground_state": {"method": "r²SCAN", "program": "our DFT code", "energy_above_hull_meV_per_atom": 102, "magnetic_order": "none"}, "notes_on_the_results": {"notes": ["Within 1.5 eV of the Fermi level the density of states, per eV and atom and averaged over about 0.1 eV, is highest (0.61) at −0.25 eV. Within 1.5 eV of the Fermi level it is lowest (0.13) at +1.40 eV."]}, "run_times": {"this_property": ["Our DFT code, r²SCAN single point with density of states, 2 runs (10 atoms, 256 k-points, 1,575-point k-mesh for the density of states): 35 to 39 s each on 16 vCPUs (AMD EPYC).", "Of these, the runs added for the analysis of the shells (methods run: r²SCAN) used 10 vCPU-minutes.", "Of these, the runs added for the analysis of the Fermi level (methods run: r²SCAN) used 9.3 vCPU-minutes.", "A calculation may also rest on runs that weren't added for it."]}}